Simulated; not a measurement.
{"formula": "Cs4PdP2Se8", "space_group": "P2_1/c", "property": "spin–orbit splittings at the band edges", "method": {"name": "r²SCAN with spin–orbit coupling", "program": "dft", "known_error": "In our tests on 11 semiconductors with no atom heavier than tellurium, r²SCAN's split-off energies were typically 5% under the measured ones (in Carrier and Wei, arXiv:cond-mat/0403409), while its gaps are usually too narrow, and its spin splittings have had only one test against measurement (Sakano et al., arXiv:1205.3005)."}, "notes": ["The bands, and so the gap, were made self-consistent with spin–orbit coupling, with no atom moved.", "The crystal has an inversion, which with time reversal keeps every level twofold, so no band's spins are split.", "Coordinates of k are in the reciprocal axes of the conventional cell.", "The remaining notes are on the crystal's structure and ground state.", "The gap in r²SCAN+rVV10 is typically 20 to 30% too narrow, by our tests."], "values": {"r²SCAN_gap_without_the_coupling_eV": 1.59, "r²SCAN_gap_with_the_coupling_eV": 1.59, "valence_top_at": "Γ", "conduction_bottom_at": "near k = (0.42, 0, 0.17)", "valence_spin_splitting_meV": 0, "valence_spin_splitting_coefficient_α_eV_Å": 0, "conduction_spin_splitting_meV": 0, "conduction_spin_splitting_coefficient_α_eV_Å": 0}, "structure": {"cell": {"a": 7.481, "b": 13.326, "c": 10.002, "beta": 91.68}, "sites": [["Cs", "4e", 0.2326, 0.1588, 0.5343], ["Cs", "4e", 0.317, 0.6327, 0.3186], ["Pd", "2a", 0, 0, 0], ["P", "4e", 0.265, 0.5807, 0.7436], ["Se", "4e", 0.0254, 0.6511, 0.64], ["Se", "4e", 0.1897, 0.0767, 0.1782], ["Se", "4e", 0.2616, 0.6067, 0.9566], ["Se", "4e", 0.4849, 0.1269, 0.8419]], "relaxed_in": "r²SCAN+rVV10", "starting_structure": "a calculated one from the Materials Project"}, "ground_state": {"method": "r²SCAN+rVV10", "program": "dft", "energy_above_hull_meV_per_atom": 0, "magnetic_order": "none"}, "notes_on_the_results": {"notes": ["Without the coupling, neither edge is a threefold level that lies clear of the other bands, so no split-off energy is given."]}, "run_times": {"this_property": ["r²SCAN single point (30 atoms, 12 k-points): 22 s on 4 vCPUs (AMD EPYC).", "r²SCAN single point (30 atoms, 40 k-points): 24 s on 16 vCPUs (AMD EPYC).", "r²SCAN single point with band energies, 2 runs (30 atoms, 12 k-points): 16 s (bands at 10 k-points) and 28 s (bands at 35 k-points) on 16 vCPUs (AMD EPYC).", "r²SCAN+SOC single point with band energies (30 atoms, 12 k-points, with a search for the band edges over many further k-points): 51 s on 16 vCPUs (AMD EPYC).", "Together these used 33 vCPU-minutes."]}}